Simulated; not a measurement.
{"formula": "Mg2RhGe", "space_group": "P6_3/mmc", "property": "orbital make-up of the electronic states", "method": {"name": "r²SCAN, with Löwdin's projections of the states", "program": "our DFT code", "known_error": "In our tests on 61 crystals, our DFT code and VASP agreed within 0.05 eV on a centre and 1 point on a share nine times in ten, but another choice of orbitals often changes a share by 10 to 60% of itself, and typically moves a centre by 0.1 eV, or by 0.3 for an early metal's d and 0.7 for a metal's p."}, "notes": ["Our DFT code projects the states on free atoms' orbitals, made orthogonal by Löwdin's method, and our own script averages over energy, so counts and shares are approximate.", "A shell's centre is the mean energy of the middle 80% of its filled states, over all its element's atoms, and its marks are the means around their 10% and 90% points. Its count includes its share of the bonds, so a formally empty shell has one too.", "Energies are from the Fermi level, and states are counted down to −12 eV, or −17 for Ge 4s and Ge 4p. A shell may have gaps between its marks, so its centre is a mean and needn't be a level. Weight in a distant band can pull a mark far out, and the centre too.", "Densities of states are of both spins, and are converged to about 5%, except beside narrow peaks and in dips. Those at the Fermi level are averaged over about 0.1 eV, so beside a steep edge they take in its tail.", "The rest of the states lies in shells that aren't named, such as most elements' outer s, or in no orbital, as between the atoms. Most metals' empty p shells aren't projected on, so their neighbours' counts and shares take in part of that weight."], "structure": {"cell": {"a": 4.268, "c": 8.779}, "sites": [["Mg", "4f", "1/3", "2/3", 0.5838], ["Rh", "2c", "1/3", "2/3", 0.25], ["Ge", "2b", 0, 0, 0.25]], "relaxed_in": "r²SCAN", "starting_structure": "a calculated one from the Open Quantum Materials Database"}, "values": {"filled_shells": {"Rh 4d": {"electrons_per_atom": 8.7, "centre_eV": -2.64, "lower_mark_eV": -4.4, "upper_mark_eV": -1.1}, "Ge 4s": {"electrons_per_atom": 1.6, "centre_eV": -9.06, "lower_mark_eV": -10.1, "upper_mark_eV": -4.2}, "Ge 4p": {"electrons_per_atom": 3.5, "centre_eV": -3.26, "lower_mark_eV": -5.4, "upper_mark_eV": -0.5}}, "states_at_the_fermi_level_per_eV_per_atom": 0.23, "mean_states_per_eV_per_atom_in_ranges_from_the_fermi_level": {"−1.5 to 0 eV": 0.52, "−0.3 to 0 eV": 0.38, "0 to 0.3 eV": 0.18, "0 to 1.5 eV": 0.21}, "shares_at_the_fermi_level_percent": {"Ge 4p": 38, "Rh 4d": 31, "Ge 4s": 4, "the rest": 27}, "states_at_the_fermi_level_per_eV_per_atom_of_its_element": {"Rh 4d": 0.29, "Ge 4s": 0.033, "Ge 4p": 0.36}}, "ground_state": {"method": "r²SCAN", "program": "our DFT code", "energy_above_hull_meV_per_atom": 0, "magnetic_order": "none"}, "notes_on_the_results": {"notes": ["Within 1.5 eV of the Fermi level the density of states, per eV and atom and averaged over about 0.1 eV, is highest (0.62) at −1.30 eV. Within 1.5 eV of the Fermi level it is lowest (0.16) at +0.30 eV."]}, "run_times": {"this_property": ["Our DFT code, r²SCAN single point with density of states (8 atoms, 400 k-points, 2,592-point k-mesh for the density of states): 35 s on 4 vCPUs (AMD EPYC)."]}}